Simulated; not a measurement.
{"formula": "La2CuAl3", "space_group": "Fmmm", "property": "optical response and colour of a metal", "method": {"name": "r²SCAN", "program": "dft", "known_error": "In our tests on 21 metals, its reflectance near 633 nm missed the measured one by 4 percentage points in the median, but by 19 to 28 in copper, TiN and AuAl₂, and in an earlier test by 38 in VN."}, "notes": ["The spectrum is that of independent particles, without local fields or spin–orbit coupling. The free electrons' damping isn't calculated, but taken as 0.1 eV. The transitions between bands are smeared by 0.1 eV, and their lifetimes, which would smooth peaks and dips, are left out.", "A reflectance is a flat surface's at normal incidence, and the colour is that of its mirror reflection in daylight. They and ε are means over polarisations. The film is free-standing and has that mean ε, and the sunlight is AM1.5G. The sphere is far smaller than the wavelength, and a value for a range is a mean over photon energy.", "r²SCAN misplaces the f levels of La, so the transitions from or to them are unreliable.", "The lowest plasmon is taken as the first energy at which ε₁ rises through zero with an ε₂ under 2, or under 5 if that zero is sharp. The strongest peak of energy loss can lie far higher. Over 8 eV ε₁ often grazes zero, so the plasmon can be many eV wide, and another zero could have counted. Its energy hasn't been tested against measurement."], "structure": {"cell": {"a": 8.131, "b": 9.086, "c": 15.721}, "sites": [["La", "8f", 0.25, 0.25, 0.25], ["La", "8g", 0.24, 0, 0], ["Cu", "8i", 0, 0, 0.1676], ["Al", "8i", 0, 0, 0.3313], ["Al", "16m", 0, 0.2493, 0.0851]], "relaxed_in": "r²SCAN", "starting_structure": "a calculated one from the Alexandria database"}, "values": {"unscreened_plasma_energy_of_free_electrons_eV": 2.92, "polarisation_of_plasmon_and_onset": "none, as they are those of the mean ε", "lowest_plasmon_eV": 12.5, "interband_onset_eV": null, "reflectance_percent": {"450 nm": 50, "550 nm": 49, "633 nm": 49, "650 nm": 49}, "permittivity_at_633_nm": {"ε1": 1.1, "ε2": 16}, "interband_ε2": {"0.5 eV": 44, "0.75 eV": 31, "1 eV": 26, "1.25 eV": 25, "1.5 eV": 16, "2 eV": 16, "3 eV": 9.3, "5 eV": 9.5}, "colour_CIELAB": {"L*": 75, "a*": 0, "b*": -1, "C*": 1}, "sunlight_absorbed_by_an_opaque_piece_percent": 47, "daylight_through_a_10_nm_film_percent": 29, "width_of_hyperbolic_range_eV": 0.0, "absorption_of_a_small_sphere_in_water_um2_per_um3": {"400 to 700 nm": 19, "700 to 1350 nm": 7.2}, "mean_interband_ε2_from_800_to_2500_nm": 27}, "ground_state": {"method": "r²SCAN", "program": "dft", "energy_above_hull_meV_per_atom": 72, "magnetic_order": "none"}, "notes_on_the_results": {"notes": ["The free electrons' plasma energy is 2.92 eV (2.9 along a, 3.0 along b and 2.9 along c). The mean ε₁ first rises through zero at 1.11 eV, but with an ε₂ of 26 that is too damped to count as a plasmon. The lowest zero that is sharp, or has little loss, is the plasmon at 12.50 eV.", "Up to 8 eV, the mean ε₂ of the transitions between bands has a local peak of 11 at 4.5 eV. It is already over 1 at 0.3 eV, the lowest energy that is looked at, so no onset is given. A clear window, in which it stays under 1 just above the plasmon, is looked for only where the plasmon lies under 5 eV.", "At 633 nm, by axis, ε is −3.8 + 19i along a, 3.1 + 14i along b and 4.1 + 15i along c. Depending on the polarisation, it reflects 57% along a, 44% along b and 45% along c, a contrast of 14 points by the unrounded values.", "The absorption of a small sphere of it in water has no strong, clear peak between 0.5 and 5 eV, but rises to 56 μm² per μm³ by 5 eV. The sphere's plasmon needs ε₁ near −3.5 and a small ε₂.", "From 1.82 eV to 2.62 eV, ε₁ is negative for one polarisation and positive for another, and that is the widest of several such stretches. But to count as hyperbolic it has to be larger in size than ε₂ in both, and no such range is 0.05 eV wide. Within that stretch it comes nearest at 2.16 eV, where ε is −4.6 + 15i along a, 3.2 + 14i along b and 4.1 + 15i along c.", "The remaining notes are on the crystal's structure and ground state.", "Another structure of this formula, one from Alexandria in space group P6_3/mmc, lies 35 meV per atom below the crystal."]}, "run_times": {"this_property": ["r²SCAN single point with independent-particle optics (12 atoms, 243 k-points, 181 bands, k·p interpolation between the k-points): 4.7 min on 4 vCPUs (AMD EPYC)."]}}